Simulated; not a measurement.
{"material": "amorphous SiO₂/largely crystalline HfO₂ with an oxide layer of Nd, at 3.6×10¹⁴ cations/cm²", "family": "thinner and thicker dipole layers between amorphous silica and largely crystalline hafnia", "design": {"dopant": "Nd", "codopant": null, "share": 50, "cations": 4}, "added_cations_1e14_per_cm2": {"Nd": 3.63}, "method": "Learned potentials made this structure. NEP89 quenched the two films, and PET-MAD relaxed them, and then, with every mass set to 25 u, melted the middle of the stack at 5000 K, held it at 3200 K for 4.5 ps, cooled it to 1400 K in 9 ps and then to 100 K, and relaxed it. r²SCAN in our DFT code at 500 eV (PAW, Γ point, dipole correction) then relaxed it for up to 12 steps, towards 0.12 eV/Å. Atoms tagged 0 stayed where the potentials put them, and those tagged 2 moved as one body. The undoped stacks' and crystalline oxides' values were calculated beforehand in our DFT code, with the same PAW files. A threshold shift is the vacuum step of a blank, which is the same stack with a layer of HfO₂, less this stack's. The learned potential is poor for open 4f shells, so it melted La in place of Nd, and only the DFT relaxation tells the two apart. There Nd is trivalent, with its 4f electrons held in the core, so their levels are left out of the gap. The blank's layer has as many cations as this one. What HSE06 adds to the blank is taken from a blank with eight. No cell was tested for whether bonds still join the silica to the hafnia.", "check_against_measurements": "At this dose the method failed its check. With La, Al and Y, mean shifts from the blank were 0.165 V off, where predicting no shift gives 0.166, though the three came out in the measured order. From the stack with no layer, which wasn't the check's zero, they were 0.05 V off. The measured values were interpolated or scaled from other doses, and the other elements and quantities are unchecked at this one. No measured shift was compared for Nd.", "limits": "There is no silicon channel, gate metal or fixed charge, and the layer was put at the interface by hand. The potentials have no explicit long-range electrostatics. PET-MAD's energies favour large dipoles more than r²SCAN's do, so it probably exaggerates differences between layers. The slab's free faces can set its gap. The melt's height is fixed by an assumed volume for each oxide, which the added thickness mostly repeats.", "note": "This is one small glass. Its step scatters from glass to glass by 0.6 to 1.2 V, depending on the layer, so only the mean of many is a prediction. A state's shares are as our DFT code divides it among the atoms, and another division would give other shares.", "caution": "Some of these results are doubtful; see the notes after them.", "zero_of_the_shifts": "The blank only adds HfO₂ to HfO₂, which should shift nothing, yet its vacuum step lies 0.21 ± 0.05 V from that of the stack with no layer, for an unknown cause. So the zero of these shifts is unsure by about that much, and those from the blank were mostly more negative than the measured ones.", "threshold_shift_of_all_cells_V": {"mean": -0.3, "standard_error": 0.073, "cells": 127, "mean_from_the_stack_with_no_layer": -0.086}, "r2SCAN": {"vacuum_step_hafnia_less_silica_eV": -1.009, "slab_gap_eV": 4.349, "highest_filled_state_shares": {"O": 0.96, "Si": 0.0, "Hf": 0.04, "Nd": 0.0}, "lowest_empty_state_shares": {"O": 0.4, "Si": 0.01, "Hf": 0.49, "Nd": 0.1}, "threshold_shift_V": -0.346, "largest_force_left_eV_per_angstrom": 0.217, "dopants": {"Nd": {"effective_coordination_number": 6.81, "oxygen_bond_angstrom": 2.455, "share_of_its_oxygens_on_Si": 0.35, "share_of_its_oxygens_on_Hf": 0.83}}, "Si_O_Si_bridges": 44, "oxygens_on_one_Si": 8, "O_O_bonds": 0}, "structure_from_the_learned_potentials": {"cell_angstrom": [10.5, 10.5, 28.0], "elements": "O O O O O O Si Si O Si Si O Si Si O O O Si O O O O O Si O Si O O O O O O Si O O Si Si Si O Si O O O O Si O O O Si O O Si Si Si O Si O O O Si O Si O O O Si O O O Si O O O Hf O Hf O O Hf O O O O O Hf Hf O O O O O O Hf O Hf O O O O Hf O O O O O O Hf Hf Hf Hf O O Hf O O O Hf Hf O O O Hf O O O Hf Hf Hf O Hf O O O Hf Hf O O Hf O O O O O Hf O O O Nd Nd O Nd O O Nd", "tags": "0100101101011100000011111000011001011101100101010000111000100011111111112112211222121222121121121111222111121211222221222121222221211211121121111111111111", "positions_angstrom": [[6.141, 8.973, 7.404], [2.289, 1.745, 12.897], [9.391, 1.949, 9.163], [10.166, 5.298, 6.357], [0.939, 7.677, 9.937], [6.963, 2.756, 8.516], [8.317, 3.237, 9.332], [8.21, 7.522, 12.619], [1.742, 6.793, 5.585], [4.825, 8.919, 10.56], [8.683, 5.002, 6.964], [8.612, 0.286, 11.183], [0.964, 4.118, 11.655], [4.031, 9.31, 13.631], [5.403, 3.307, 6.558], [3.148, 7.397, 7.762], [1.824, 9.548, 8.086], [3.17, 6.574, 6.358], [3.683, 3.306, 8.536], [4.172, 9.455, 9.153], [6.075, 9.898, 10.779], [9.481, 0.657, 17.0], [7.669, 6.263, 11.778], [3.143, 3.77, 9.983], [5.23, 7.362, 10.291], [0.199, 6.823, 6.108], [8.494, 9.266, 6.68], [4.538, 7.1, 5.629], [6.724, 8.22, 5.108], [3.859, 2.895, 11.169], [2.395, 9.54, 14.042], [7.877, 6.436, 6.742], [0.592, 8.653, 8.674], [2.225, 4.257, 12.709], [10.077, 9.801, 9.157], [9.02, 0.412, 9.621], [0.397, 7.177, 11.362], [7.188, 10.335, 11.852], [7.638, 0.006, 8.918], [7.218, 4.699, 11.907], [4.024, 8.998, 12.003], [3.407, 5.007, 6.609], [8.854, 4.558, 8.537], [0.25, 5.565, 11.578], [5.357, 8.448, 6.047], [7.297, 4.264, 13.471], [4.016, 9.436, 6.389], [8.368, 7.055, 14.152], [8.147, 7.855, 5.898], [7.968, 3.675, 6.278], [6.979, 1.038, 6.57], [7.304, 10.127, 7.391], [3.33, 3.019, 12.696], [5.032, 5.791, 10.011], [6.754, 1.077, 12.749], [4.506, 4.257, 7.525], [0.11, 7.644, 7.51], [5.345, 5.358, 8.438], [7.413, 8.952, 12.73], [3.329, 9.028, 7.837], [9.567, 7.525, 5.13], [6.842, 2.643, 6.906], [8.048, 3.688, 10.874], [0.212, 1.276, 14.336], [1.537, 3.675, 10.195], [0.667, 1.482, 12.8], [3.47, 5.354, 10.187], [4.673, 8.254, 14.644], [5.782, 4.859, 11.113], [1.013, 9.26, 13.191], [9.504, 7.904, 11.705], [1.34, 7.787, 12.553], [10.365, 3.597, 22.89], [3.226, 9.226, 17.496], [10.222, 7.648, 18.758], [10.363, 10.287, 21.365], [5.114, 9.169, 21.077], [9.09, 8.746, 16.348], [7.969, 3.896, 15.512], [5.113, 6.447, 20.878], [5.114, 3.917, 21.068], [6.862, 3.598, 22.887], [7.03, 0.698, 18.979], [8.613, 9.172, 21.072], [5.099, 0.785, 18.587], [6.863, 5.036, 21.358], [10.366, 6.403, 22.83], [10.361, 1.154, 22.842], [8.175, 2.024, 14.859], [1.612, 9.167, 21.073], [6.767, 5.383, 19.269], [1.43, 5.524, 17.016], [1.613, 7.695, 22.462], [3.885, 2.42, 18.766], [1.603, 6.585, 18.71], [8.614, 3.922, 21.076], [4.218, 0.606, 16.764], [4.522, 0.3, 14.042], [10.307, 9.167, 14.246], [6.094, 1.535, 14.562], [5.121, 1.196, 20.881], [8.613, 6.45, 20.875], [3.36, 8.843, 22.892], [5.123, 6.38, 17.13], [1.645, 0.142, 17.335], [5.204, 9.138, 17.954], [9.013, 0.159, 15.167], [1.613, 2.448, 22.466], [8.474, 6.325, 18.696], [5.113, 7.696, 22.464], [3.268, 7.802, 18.907], [10.361, 5.16, 19.108], [10.366, 5.034, 21.358], [3.364, 6.4, 22.834], [1.618, 6.444, 20.876], [10.362, 8.844, 22.889], [3.363, 10.281, 21.364], [10.445, 9.329, 17.692], [6.863, 6.404, 22.833], [6.864, 8.845, 22.89], [8.614, 1.202, 20.881], [1.984, 1.614, 18.771], [1.615, 3.915, 21.072], [8.36, 5.901, 16.714], [3.365, 3.595, 22.889], [3.364, 5.033, 21.359], [8.613, 7.7, 22.46], [5.115, 2.45, 22.463], [3.366, 1.153, 22.833], [8.869, 1.567, 18.72], [1.61, 1.195, 20.883], [7.234, 7.849, 18.52], [7.011, 10.341, 15.338], [6.864, 10.287, 21.366], [0.162, 3.938, 17.386], [10.229, 10.492, 19.305], [6.088, 3.136, 16.009], [8.614, 2.449, 22.467], [1.916, 2.864, 17.049], [0.202, 2.525, 18.941], [6.868, 1.155, 22.841], [8.644, 3.209, 17.512], [0.052, 2.826, 12.121], [5.359, 7.17, 18.894], [3.225, 5.235, 19.193], [1.533, 8.131, 17.001], [3.299, 10.435, 19.245], [10.306, 6.758, 15.379], [2.559, 1.334, 15.282], [4.284, 2.918, 13.972], [4.124, 4.286, 17.298], [0.691, 10.482, 12.131], [10.005, 4.302, 15.473], [6.684, 8.019, 15.932]]}, "structure_after_r2SCAN": {"cell_angstrom": [10.5, 10.5, 28.0], "elements": "O O O O O O Si Si O Si Si O Si Si O O O Si O O O O O Si O Si O O O O O O Si O O Si Si Si O Si O O O O Si O O O Si O O Si Si Si O Si O O O Si O Si O O O Si O O O Si O O O Hf O Hf O O Hf O O O O O Hf Hf O O O O O O Hf O Hf O O O O Hf O O O O O O Hf Hf Hf Hf O O Hf O O O Hf Hf O O O Hf O O O Hf Hf Hf O Hf O O O Hf Hf O O Hf O O O O O Hf O O O Nd Nd O Nd O O Nd", "tags": "0100101101011100000011111000011001011101100101010000111000100011111111112112211222121222121121121111222111121211222221222121222221211211121121111111111111", "positions_angstrom": [[6.141, 8.973, 7.404], [2.264, 1.767, 12.659], [9.391, 1.949, 9.163], [10.166, 5.298, 6.357], [1.015, 7.639, 9.865], [6.963, 2.756, 8.516], [8.32, 3.224, 9.31], [8.25, 7.484, 12.439], [1.742, 6.793, 5.585], [4.871, 8.89, 10.515], [8.683, 5.002, 6.964], [8.61, 0.269, 11.177], [0.835, 4.07, 11.481], [3.972, 9.315, 13.505], [5.403, 3.307, 6.558], [3.148, 7.397, 7.762], [1.824, 9.548, 8.086], [3.17, 6.574, 6.358], [3.683, 3.306, 8.536], [4.172, 9.455, 9.153], [6.032, 9.959, 10.765], [9.806, 0.486, 16.661], [7.681, 6.239, 11.607], [3.146, 3.832, 9.965], [5.342, 7.37, 10.2], [0.199, 6.823, 6.108], [8.494, 9.266, 6.68], [4.538, 7.1, 5.629], [6.724, 8.22, 5.108], [3.856, 3.062, 11.221], [2.337, 9.537, 13.789], [7.877, 6.436, 6.742], [0.592, 8.653, 8.674], [2.006, 4.312, 12.609], [10.077, 9.801, 9.157], [9.021, 0.41, 9.619], [0.358, 7.092, 11.215], [7.178, 10.312, 11.836], [7.638, 0.006, 8.918], [7.226, 4.691, 11.825], [4.077, 8.779, 11.967], [3.407, 5.007, 6.609], [8.854, 4.558, 8.537], [0.083, 5.498, 11.371], [5.357, 8.448, 6.047], [7.358, 4.269, 13.376], [4.016, 9.436, 6.389], [8.508, 6.972, 13.931], [8.147, 7.855, 5.898], [7.968, 3.675, 6.278], [6.979, 1.038, 6.57], [7.304, 10.127, 7.391], [3.177, 3.151, 12.688], [5.047, 5.806, 9.993], [6.795, 0.984, 12.814], [4.506, 4.257, 7.525], [0.11, 7.644, 7.51], [5.345, 5.358, 8.438], [7.391, 8.862, 12.606], [3.329, 9.028, 7.837], [9.567, 7.525, 5.13], [6.842, 2.643, 6.906], [8.04, 3.651, 10.84], [0.249, 1.167, 14.065], [1.537, 3.694, 10.068], [0.671, 1.406, 12.534], [3.467, 5.423, 10.15], [4.404, 8.441, 14.817], [5.768, 4.856, 11.09], [0.994, 9.194, 12.921], [9.495, 7.903, 11.47], [1.298, 7.643, 12.44], [10.703, 3.426, 22.468], [3.597, 8.969, 16.745], [10.558, 7.494, 18.396], [10.701, 10.116, 20.943], [5.452, 8.998, 20.656], [9.31, 8.546, 16.105], [8.105, 3.77, 15.296], [5.451, 6.276, 20.457], [5.452, 3.746, 20.647], [7.2, 3.427, 22.466], [7.318, 0.477, 18.599], [8.951, 9.002, 20.65], [5.363, 0.603, 18.18], [7.201, 4.865, 20.937], [10.704, 6.232, 22.408], [10.699, 0.983, 22.42], [8.224, 1.863, 14.76], [1.951, 8.996, 20.651], [7.102, 5.181, 18.873], [1.708, 5.305, 16.602], [1.951, 7.524, 22.04], [4.105, 2.234, 18.307], [1.911, 6.413, 18.262], [8.952, 3.751, 20.654], [4.656, 0.607, 16.239], [4.489, 0.322, 13.697], [10.263, 9.092, 13.916], [6.126, 1.246, 14.698], [5.459, 1.025, 20.459], [8.952, 6.279, 20.454], [3.698, 8.672, 22.47], [5.445, 6.126, 16.647], [2.025, -0.086, 16.852], [5.478, 8.943, 17.473], [9.106, 0.025, 14.912], [1.952, 2.277, 22.045], [8.746, 6.2, 18.35], [5.451, 7.526, 22.043], [3.528, 7.65, 18.281], [10.662, 5.003, 18.704], [10.704, 4.863, 20.937], [3.702, 6.23, 22.412], [1.956, 6.274, 20.454], [10.7, 8.674, 22.467], [3.701, 10.111, 20.942], [10.788, 9.142, 17.288], [7.201, 6.233, 22.411], [7.202, 8.675, 22.469], [8.953, 1.031, 20.459], [2.247, 1.37, 18.377], [1.953, 3.744, 20.65], [8.594, 5.785, 16.373], [3.703, 3.424, 22.467], [3.702, 4.862, 20.937], [8.951, 7.529, 22.039], [5.453, 2.279, 22.041], [3.704, 0.982, 22.412], [9.16, 1.389, 18.364], [1.948, 1.024, 20.462], [7.425, 7.645, 18.153], [7.153, 10.096, 15.234], [7.202, 10.117, 20.944], [0.393, 3.758, 17.037], [10.657, 10.343, 18.892], [6.196, 3.009, 15.852], [8.952, 2.278, 22.046], [2.109, 2.669, 16.67], [0.474, 2.356, 18.58], [7.206, 0.984, 22.419], [8.876, 3.057, 17.23], [-0.015, 2.723, 11.87], [5.516, 6.883, 18.445], [3.642, 5.154, 18.742], [1.741, 7.905, 16.47], [3.627, 10.252, 18.802], [10.481, 6.588, 15.089], [2.595, 1.236, 14.951], [3.914, 3.107, 14.107], [4.256, 4.053, 16.737], [0.76, 10.411, 11.836], [10.15, 4.17, 15.143], [7.02, 7.807, 15.783]]}, "notes_on_the_results": {"known_limit": "Where our DFT code holds a lanthanide's 4f shell in the core, it uses pslibrary's PAW files with an added f projector. That projector was set by agreement with VASP, so a repeat in VASP isn't wholly independent. "}, "run_times": ["melt and quench of 2 cells with the learned potential PET-MAD, 64 runs (154 atoms): 2,499 to 5,071 s each on 4 vCPUs (AMD EPYC, Intel Xeon).", "r²SCAN relaxation in our DFT code, 127 runs (154 atoms): 107 to 627 s each on 16 vCPUs (AMD EPYC, Intel Xeon).", "HSE06 single point in our DFT code, 4 runs (154 atoms): 523 to 857 s each on 16 vCPUs (AMD EPYC, Intel Xeon)."]}